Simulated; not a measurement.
{"formula": "BaTa6O16", "space_group": "Amm2", "property": "infrared spectrum", "method": {"name": "r²SCAN, from the harmonic vibrations at Γ and the Born charges", "program": "dft", "known_error": "In our tests of r²SCAN on 200 measured infrared and Raman lines of 41 crystals, half of the frequencies were within 1.6% and nine in ten within 7%, soft ones worst, but no intensity was compared with a measurement."}, "notes": ["By symmetry, the optical modes are 8A2, seen in Raman spectra alone; and 22A1 + 14B1 + 22B2, seen in both Raman and infrared spectra.", "Only a few kinds of bond are examined in naming a mode's motion, so it may also stretch others.", "The lines are at their harmonic, transverse frequencies, and a negative one is imaginary. Stability away from Γ wasn't calculated. Intensities are areas, averaged over directions and for a mole of the formula as it's written. A relative one has the largest as 100, and is null where symmetry forbids the line. Brackets give the direction of the field that is absorbed. Only the main shares of the kinetic energy are given.", "The values leave out spin–orbit coupling.", "The remaining notes are on the crystal's structure and ground state.", "The gap in r²SCAN is typically 20 to 30% too narrow, by our tests."], "caution": "Some of these results are doubtful; see the notes after them.", "values": {"infrared_active_lines": 58, "strongest_line_cm-1": null, "as_calculated_for_the_unstable_structure": {"strongest_line_cm-1": 86, "its_intensity_km_per_mol": 5779, "total_intensity_km_per_mol": 46607, "highest_polar_longitudinal_frequency_cm-1": 953, "lines": [{"frequency_cm-1": -55, "symmetry": "B1 (∥ a)", "relative_intensity": 34, "raman_active": true, "kinetic_energy": "Ta 87%"}, {"frequency_cm-1": -46, "symmetry": "A2", "relative_intensity": null, "raman_active": true, "kinetic_energy": "Ta 100%"}, {"frequency_cm-1": -40, "symmetry": "B1 (∥ a)", "relative_intensity": 19, "raman_active": true, "kinetic_energy": "Ta 93%"}, {"frequency_cm-1": 30, "symmetry": "B1 (∥ a)", "relative_intensity": 16, "raman_active": true, "kinetic_energy": "Ta 94%"}, {"frequency_cm-1": 40, "symmetry": "B2 (∥ b)", "relative_intensity": 2, "raman_active": true, "kinetic_energy": "Ba 55%, Ta 37%"}, {"frequency_cm-1": 55, "symmetry": "A2", "relative_intensity": null, "raman_active": true, "kinetic_energy": "Ta 99%"}, {"frequency_cm-1": 80, "symmetry": "B2 (∥ b)", "relative_intensity": 1, "raman_active": true, "kinetic_energy": "Ta 71%, O 17%"}, {"frequency_cm-1": 83, "symmetry": "A1 (∥ c)", "relative_intensity": 5, "raman_active": true, "kinetic_energy": "Ta 84%"}, {"frequency_cm-1": 86, "symmetry": "B1 (∥ a)", "relative_intensity": 100, "raman_active": true, "kinetic_energy": "Ta 49%, O 32%, Ba 19%"}, {"frequency_cm-1": 107, "symmetry": "B2 (∥ b)", "relative_intensity": 0, "raman_active": true, "kinetic_energy": "Ta 45%, O 37%, Ba 18%"}, {"frequency_cm-1": 114, "symmetry": "A1 (∥ c)", "relative_intensity": 5, "raman_active": true, "kinetic_energy": "Ba 47%, Ta 44%"}, {"frequency_cm-1": 127, "symmetry": "B2 (∥ b)", "relative_intensity": 13, "raman_active": true, "kinetic_energy": "Ta 74%, O 24%"}, {"frequency_cm-1": 135, "symmetry": "B1 (∥ a)", "relative_intensity": 70, "raman_active": true, "kinetic_energy": "Ba 65%, O 34%"}, {"frequency_cm-1": 145, "symmetry": "B2 (∥ b)", "relative_intensity": 39, "raman_active": true, "kinetic_energy": "Ta 53%, O 47%"}, {"frequency_cm-1": 154, "symmetry": "A1 (∥ c)", "relative_intensity": 20, "raman_active": true, "kinetic_energy": "O 54%, Ta 41%"}, {"frequency_cm-1": 158, "symmetry": "B2 (∥ b)", "relative_intensity": 6, "raman_active": true, "kinetic_energy": "O 61%, Ta 38%"}, {"frequency_cm-1": 170, "symmetry": "A1 (∥ c)", "relative_intensity": 28, "raman_active": true, "kinetic_energy": "Ta 43%, O 40%, Ba 17%"}, {"frequency_cm-1": 179, "symmetry": "B2 (∥ b)", "relative_intensity": 5, "raman_active": true, "kinetic_energy": "O 64%, Ta 35%"}, {"frequency_cm-1": 183, "symmetry": "A1 (∥ c)", "relative_intensity": 28, "raman_active": true, "kinetic_energy": "Ta 54%, O 37%"}, {"frequency_cm-1": 197, "symmetry": "A1 (∥ c)", "relative_intensity": 0, "raman_active": true, "kinetic_energy": "Ta 52%, O 48%"}, {"frequency_cm-1": 201, "symmetry": "B2 (∥ b)", "relative_intensity": 12, "raman_active": true, "kinetic_energy": "Ta 56%, O 44%"}, {"frequency_cm-1": 206, "symmetry": "A1 (∥ c)", "relative_intensity": 0, "raman_active": true, "kinetic_energy": "O 80%, Ta 18%"}, {"frequency_cm-1": 211, "symmetry": "B2 (∥ b)", "relative_intensity": 10, "raman_active": true, "kinetic_energy": "O 89%"}, {"frequency_cm-1": 222, "symmetry": "A1 (∥ c)", "relative_intensity": 10, "raman_active": true, "kinetic_energy": "Ta 52%, O 47%"}, {"frequency_cm-1": 228, "symmetry": "B1 (∥ a)", "relative_intensity": 3, "raman_active": true, "kinetic_energy": "O 99%"}, {"frequency_cm-1": 234, "symmetry": "A2", "relative_intensity": null, "raman_active": true, "kinetic_energy": "O 100%"}, {"frequency_cm-1": 253, "symmetry": "B1 (∥ a)", "relative_intensity": 4, "raman_active": true, "kinetic_energy": "O 100%"}, {"frequency_cm-1": 258, "symmetry": "A1 (∥ c)", "relative_intensity": 2, "raman_active": true, "kinetic_energy": "O 83%, Ta 16%"}, {"frequency_cm-1": 265, "symmetry": "B2 (∥ b)", "relative_intensity": 5, "raman_active": true, "kinetic_energy": "O 94%"}, {"frequency_cm-1": 270, "symmetry": "A2", "relative_intensity": null, "raman_active": true, "kinetic_energy": "O 100%"}, {"frequency_cm-1": 279, "symmetry": "B2 (∥ b)", "relative_intensity": 2, "raman_active": true, "kinetic_energy": "O 73%, Ta 27%"}, {"frequency_cm-1": 288, "symmetry": "A2", "relative_intensity": null, "raman_active": true, "kinetic_energy": "O 100%"}, {"frequency_cm-1": 294, "symmetry": "B1 (∥ a)", "relative_intensity": 0, "raman_active": true, "kinetic_energy": "O 99%"}, {"frequency_cm-1": 303, "symmetry": "A1 (∥ c)", "relative_intensity": 12, "raman_active": true, "kinetic_energy": "O 78%, Ta 22%"}, {"frequency_cm-1": 310, "symmetry": "B2 (∥ b)", "relative_intensity": 4, "raman_active": true, "kinetic_energy": "O 71%, Ta 28%"}, {"frequency_cm-1": 314, "symmetry": "A1 (∥ c)", "relative_intensity": 0, "raman_active": true, "kinetic_energy": "O 89%"}, {"frequency_cm-1": 318, "symmetry": "B1 (∥ a)", "relative_intensity": 6, "raman_active": true, "kinetic_energy": "O 100%"}, {"frequency_cm-1": 330, "symmetry": "A2", "relative_intensity": null, "raman_active": true, "kinetic_energy": "O 100%"}, {"frequency_cm-1": 330, "symmetry": "B2 (∥ b)", "relative_intensity": 6, "raman_active": true, "kinetic_energy": "O 71%, Ta 29%"}, {"frequency_cm-1": 337, "symmetry": "A1 (∥ c)", "relative_intensity": 0, "raman_active": true, "kinetic_energy": "O 83%, Ta 17%"}, {"frequency_cm-1": 339, "symmetry": "B1 (∥ a)", "relative_intensity": 2, "raman_active": true, "kinetic_energy": "O 99%"}, {"frequency_cm-1": 353, "symmetry": "B2 (∥ b)", "relative_intensity": 3, "raman_active": true, "kinetic_energy": "O 97%"}, {"frequency_cm-1": 355, "symmetry": "A1 (∥ c)", "relative_intensity": 9, "raman_active": true, "kinetic_energy": "O 80%, Ta 20%"}, {"frequency_cm-1": 366, "symmetry": "A1 (∥ c)", "relative_intensity": 5, "raman_active": true, "kinetic_energy": "O 87%"}, {"frequency_cm-1": 388, "symmetry": "A1 (∥ c)", "relative_intensity": 24, "raman_active": true, "kinetic_energy": "O 83%, Ta 17%"}, {"frequency_cm-1": 410, "symmetry": "B2 (∥ b)", "relative_intensity": 17, "raman_active": true, "kinetic_energy": "O 92%", "motion": "stretches Ta–O"}, {"frequency_cm-1": 450, "symmetry": "B2 (∥ b)", "relative_intensity": 16, "raman_active": true, "kinetic_energy": "O 99%", "motion": "stretches Ta–O"}, {"frequency_cm-1": 452, "symmetry": "B1 (∥ a)", "relative_intensity": 9, "raman_active": true, "kinetic_energy": "O 100%", "motion": "stretches Ta–O"}, {"frequency_cm-1": 456, "symmetry": "A1 (∥ c)", "relative_intensity": 27, "raman_active": true, "kinetic_energy": "O 93%", "motion": "stretches Ta–O"}, {"frequency_cm-1": 497, "symmetry": "A2", "relative_intensity": null, "raman_active": true, "kinetic_energy": "O 100%", "motion": "stretches Ta–O"}, {"frequency_cm-1": 510, "symmetry": "B2 (∥ b)", "relative_intensity": 3, "raman_active": true, "kinetic_energy": "O 99%", "motion": "stretches Ta–O"}, {"frequency_cm-1": 510, "symmetry": "A1 (∥ c)", "relative_intensity": 1, "raman_active": true, "kinetic_energy": "O 91%"}, {"frequency_cm-1": 523, "symmetry": "B1 (∥ a)", "relative_intensity": 7, "raman_active": true, "kinetic_energy": "O 100%", "motion": "stretches Ta–O"}, {"frequency_cm-1": 529, "symmetry": "A2", "relative_intensity": null, "raman_active": true, "kinetic_energy": "O 100%", "motion": "stretches Ta–O"}, {"frequency_cm-1": 545, "symmetry": "B1 (∥ a)", "relative_intensity": 34, "raman_active": true, "kinetic_energy": "O 100%", "motion": "stretches Ta–O"}, {"frequency_cm-1": 562, "symmetry": "B2 (∥ b)", "relative_intensity": 28, "raman_active": true, "kinetic_energy": "O 100%", "motion": "stretches Ta–O"}, {"frequency_cm-1": 570, "symmetry": "B1 (∥ a)", "relative_intensity": 86, "raman_active": true, "kinetic_energy": "O 100%", "motion": "stretches Ta–O"}, {"frequency_cm-1": 581, "symmetry": "A1 (∥ c)", "relative_intensity": 15, "raman_active": true, "kinetic_energy": "O 100%", "motion": "stretches Ta–O"}, {"frequency_cm-1": 616, "symmetry": "B2 (∥ b)", "relative_intensity": 20, "raman_active": true, "kinetic_energy": "O 99%", "motion": "stretches Ta–O"}, {"frequency_cm-1": 639, "symmetry": "A1 (∥ c)", "relative_intensity": 0, "raman_active": true, "kinetic_energy": "O 97%", "motion": "stretches Ta–O"}, {"frequency_cm-1": 686, "symmetry": "A1 (∥ c)", "relative_intensity": 1, "raman_active": true, "kinetic_energy": "O 99%", "motion": "stretches Ta–O"}, {"frequency_cm-1": 688, "symmetry": "B2 (∥ b)", "relative_intensity": 0, "raman_active": true, "kinetic_energy": "O 99%", "motion": "stretches Ta–O"}, {"frequency_cm-1": 821, "symmetry": "B2 (∥ b)", "relative_intensity": 0, "raman_active": true, "kinetic_energy": "O 98%", "motion": "stretches Ta–O"}, {"frequency_cm-1": 882, "symmetry": "A1 (∥ c)", "relative_intensity": 1, "raman_active": true, "kinetic_energy": "O 99%", "motion": "stretches Ta–O"}, {"frequency_cm-1": 891, "symmetry": "A1 (∥ c)", "relative_intensity": 28, "raman_active": true, "kinetic_energy": "O 98%", "motion": "stretches Ta–O"}, {"frequency_cm-1": 895, "symmetry": "B2 (∥ b)", "relative_intensity": 0, "raman_active": true, "kinetic_energy": "O 98%", "motion": "stretches Ta–O"}]}}, "structure": {"cell": {"a": 3.882, "b": 10.283, "c": 15.124}, "sites": [["Ba", "2a", 0, 0, -0.0001], ["Ta", "2b", 0.5, 0, 0.1943], ["Ta", "2b", 0.5, 0, 0.4074], ["Ta", "4e", 0.5, 0.1852, 0.5848], ["Ta", "4e", 0.5, 0.1858, 0.8334], ["O", "2a", 0, 0, 0.1856], ["O", "2a", 0, 0, 0.4032], ["O", "2b", 0.5, 0, 0.5427], ["O", "2b", 0.5, 0, 0.8777], ["O", "4d", 0, 0.1763, 0.8515], ["O", "4d", 0, 0.1908, 0.5812], ["O", "4e", 0.5, 0.1225, 0.2944], ["O", "4e", 0.5, 0.1269, 0.0951], ["O", "4e", 0.5, 0.1504, 0.7112], ["O", "4e", 0.5, 0.1983, 0.4473]], "relaxed_in": "r²SCAN", "starting_structure": "a calculated one from the Materials Project"}, "ground_state": {"method": "r²SCAN", "program": "dft", "energy_above_hull_meV_per_atom": 7, "magnetic_order": "none"}, "notes_on_the_results": {"notes": ["The second strongest line, at 570 cm⁻¹, is 86% as strong as the strongest, so a small error could make them change places. No line or strength counts as a value, since the structure is unstable.", "The Born charges, as means over directions and each element's atoms, are 2.89 for Ba, 7.71 for Ta and −3.07 for O. A line's dipole needn't follow from the mean Born charges, since their principal values run from 2.45 to 3.61 for Ba, from 5.36 to 9.85 for Ta and from −7.82 to −1.10 for O.", "An imaginary frequency means that in r²SCAN the crystal would distort along that vibration. Moving the atoms along the vibration at 55i cm⁻¹ would lower the space group to Cm."]}, "run_times": {"this_property": ["r²SCAN DFPT Γ-point phonons, permittivity and Born charges with their ground state (23 atoms, 40 k-points, further k-points of its own for the field's response): 78 s on 16 vCPUs (AMD EPYC)."]}}